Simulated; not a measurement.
{"formula": "Ba2GeTe2F2", "space_group": "P-4m2", "property": "spin–orbit splittings at the band edges", "method": {"name": "r²SCAN with spin–orbit coupling", "program": "dft", "known_error": "In our tests on 11 semiconductors with no atom heavier than tellurium, r²SCAN's split-off energies were typically 5% under the measured ones (in Carrier and Wei, arXiv:cond-mat/0403409), while its gaps are usually too narrow, and its spin splittings have had only one test against measurement (Sakano et al., arXiv:1205.3005)."}, "notes": ["The bands, and so the gap, were made self-consistent with spin–orbit coupling, with no atom moved.", "Coordinates of k are in the reciprocal axes of the conventional cell.", "The remaining notes are on the crystal's structure and ground state.", "Without spin–orbit coupling, a narrow gap in r²SCAN+rVV10 of a compound of Sb, Te, Hg or Tl can be too wide as well as too narrow.", "With spin–orbit coupling a gap in r²SCAN+rVV10 is usually too narrow, so it needn't be nearer the real one than the gap without."], "structure": {"cell": {"a": 4.481, "c": 10.038}, "sites": [["Ba", "2g", 0, 0.5, 0.3584], ["Ge", "1a", 0, 0, 0], ["Te", "2g", 0, 0.5, 0.8158], ["F", "1c", 0.5, 0.5, 0.5], ["F", "1d", 0, 0, 0.5]], "relaxed_in": "r²SCAN+rVV10", "starting_structure": "a calculated one from the Open Quantum Materials Database"}, "values": {"r²SCAN_gap_without_the_coupling_eV": 0.82, "r²SCAN_gap_with_the_coupling_eV": 0.66, "valence_top_at": "near k = (0.19, 0.19, 0)", "conduction_bottom_at": "Z", "valence_spin_splitting_meV": 290, "conduction_spin_splitting_meV": 0, "conduction_spin_splitting_coefficient_α_eV_Å": 0.08}, "ground_state": {"method": "r²SCAN+rVV10", "program": "dft", "energy_above_hull_meV_per_atom": 97, "magnetic_order": "none"}, "notes_on_the_results": {"notes": ["Without the coupling, neither edge is a threefold level that lies clear of the other bands, so no split-off energy is given.", "Spins at the valence edge: the band's two branches lie 287 meV apart. The edge is a valley away from the k-points at which time reversal makes them meet, so it has no linear coefficient.", "Spins at the conduction edge: the band's two branches lie within 1 meV of each other. Near Z they part by 2αk, with a linear coefficient α of 0.08 eV Å across [0 0 1] and next to nothing along it. The spins turn the opposite way to k as k goes round the point, in Dresselhaus's pattern. Their component along any one axis makes up at most 50% of their squared length, with each direction of k weighted by its splitting squared. Rashba's pattern makes up 0% of the spins' squared length, with the same weights."]}, "run_times": {"this_property": ["r²SCAN single point, 2 runs (7 atoms): 5 s (75 k-points) and 13 s (196 k-points) on 4 vCPUs (AMD EPYC).", "r²SCAN single point with band energies, 2 runs (7 atoms, 100 k-points): 8 s (bands at 10 k-points) and 19 s (bands at 73 k-points) on 4 vCPUs (AMD EPYC).", "r²SCAN+SOC single point with band energies (7 atoms, 72 k-points, with a search for the band edges over many further k-points): 25 s on 16 vCPUs (AMD EPYC).", "Together these used 9.7 vCPU-minutes."]}}